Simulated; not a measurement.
{"formula": "SrIn2S4", "space_group": "Fddd", "property": "point defect", "of": {"defect": "N on S's site", "site": ["S", "32h", 0.006, 0.0016, 0.1565]}, "method": {"name": "HSE06 supercell at one k-point, with the atoms held where r²SCAN+rVV10 left them after a search in PBEsol, and corrected for its size", "program": "VASP 6.6.1, with our DFT code for the band gap and the permittivities, and pydefect 0.10.1 for the correction"}, "notes": ["Charges from +3 to −1 were calculated, in a supercell of 56 atoms whose images lie 12.3 Å apart. There, at one mean-value k-point, away from Γ, VASP relaxed 20 defect structures with PBEsol, and then, with r²SCAN+rVV10, the best at each charge that the defect held. A relaxation stops, often at its first step in the second functional, once it is predicted to gain under 4 meV more in the first or 8 meV in the second, and that gain is counted. One that runs out of steps may have up to 50 meV left. The size correction (after Kumagai and Oba) uses a static permittivity of 8.1 to 10.9 by axis. Of three sites it is on the one that is lowest at a charge of −1, by 0.08 and 0.58 eV in PBEsol. Its other charges were started only there, and on another site its levels may differ. Of the four sites that S has, only three were calculated.", "The remaining notes are on the crystal's structure and ground state.", "The gap in r²SCAN+rVV10 is typically 20 to 30% too narrow, by our tests."], "caution": "Some of these results are doubtful; see the notes after them.", "values": {"host_band_gap_eV": 3.22, "stable_charges": [2, 0, -1], "transition_levels": [{"charges": "+2/0", "above_valence_band_eV": 0.55, "below_conduction_band_eV": 2.67}, {"charges": "0/-1", "above_valence_band_eV": 1.22, "below_conduction_band_eV": 2.0}]}, "structure": {"origin_choice": 2, "cell": {"a": 13.066, "b": 20.901, "c": 21.098}, "sites": [["Sr", "8a", 0.125, 0.125, 0.125], ["Sr", "8b", 0.125, 0.125, 0.625], ["Sr", "16f", 0.125, 0.3717, 0.125], ["In", "32h", 0.0911, 0, 0.9464], ["In", "32h", 0.1242, 0.2507, 0.488], ["S", "32h", -0.0011, 0.0895, 0.9997], ["S", "32h", 0.006, 0.0016, 0.1565], ["S", "32h", 0.0014, 0.0888, 0.5], ["S", "32h", 0.0182, -0.0014, 0.6628]], "relaxed_in": "r²SCAN+rVV10", "starting_structure": "a measured one from the Crystallography Open Database"}, "ground_state": {"method": "r²SCAN+rVV10", "program": "our DFT code", "energy_above_hull_meV_per_atom": 0, "magnetic_order": "none"}, "notes_on_the_results": {"notes": ["VASP then ran HSE06 on five of the defect's structures and on the perfect cell, with the atoms held. Those are the states that were stable in r²SCAN or might become so, and the hybrid hasn't tested any other charge. The valence-band top is the perfect cell's highest level, moved by r²SCAN's step from its k-point to the true top, and the gap of 3.2 eV is HSE06's by our DFT code.", "As the Fermi level rises through the gap, the defect's charge goes from +2 to 0, then −1. (+2/0) lies 0.55 eV above the valence-band top and 2.67 eV below the conduction-band bottom. It takes more than one electron at once (negative U), and there the charge +1 lies 0.76 eV higher. (0/−1) lies 1.22 eV above the valence-band top and 2.00 eV below the conduction-band bottom.", "Counting from the valence-band top, the study from r²SCAN+rVV10's energies, in the same gap, has (+2/0) at 0.46 eV; (0/−1) at 1.18 eV.", "At a charge of −1, it has 2 In at 2.08 to 2.12 Å and 2 Sr at 2.65 Å, where S had 2 In at 2.42 to 2.51 Å and 2 Sr at 3.08 Å. At a charge of 0, with one unpaired electron and 86% of the atoms' spin on one N, it has 2 In at 2.12 to 2.18 Å and 2 Sr at 3.00 to 3.08 Å, where S had 2 In at 2.42 to 2.51 Å and 2 Sr at 3.08 Å. At a charge of +2, with one unpaired electron and 91% of the atoms' spin on one N and one S, it has 1 S at 1.64 Å and 2 Sr at 2.74 to 2.80 Å, where S had 2 In at 2.42 to 2.51 Å and 2 Sr at 3.08 Å (of which 2 In are now 3.96 to 5.13 Å away), and lies 2.4 Å off the site, and 3 In atoms have moved 0.9 Å off their sites.", "At a charge of +3, HSE06 leaves a force of 1.5 eV/Å, net of any in the perfect cell, on an atom of a localised state that misses being stable by 0.34 eV, so that state might gain up to some tenths of an eV by relaxing.", "At a charge of +2 it has moved so far that it is really an interstitial beside a vacancy. Only the nearest neighbours are listed, so longer bonds may be left out.", "HSE06 often makes so wide a gap too narrow, by a few tenths of an eV or, in the widest, by over 2 eV, so levels may lie further from one edge or both than is given, and one just inside the true gap may be missed."], "on_the_method": {"known_error": "Only two deep acceptors' levels were checked, which were 0.06 and 0.13 eV deeper than measured."}}, "run_times": {"this_property": ["Our DFT code, r²SCAN single point, 2 runs (56 atoms): 15 s (2×2×2 k-mesh) and 24 s (3×3×3 k-mesh) on 16 vCPUs (AMD EPYC).", "Our DFT code, r²SCAN single point with band energies, 2 runs (56 atoms, 2×2×2 k-mesh): 33 s (bands at 11 k-points) and 68 s (bands at 36 k-points) on 16 vCPUs (AMD EPYC).", "Our DFT code, HSE06 single point with band energies (56 atoms, 4 k-points, bands at 2 k-points): 4.2 min on 32 vCPUs (AMD EPYC).", "Our DFT code, r²SCAN single point with band energies (56 atoms, 3×3×3 k-mesh, bands at 4 k-points): 26 s on 16 vCPUs (AMD EPYC).", "Our DFT code, r²SCAN DFPT Γ-point phonons, permittivity and Born charges with their ground state (56 atoms, 16 k-points, further k-points of its own for the field's response): 10 min on 16 vCPUs (AMD EPYC).", "pydefect, finite-size charge corrections, 25 runs: 2 to 4 s each on 4 vCPUs, summing to 65 s.", "Its runs, timed or not, include those on the perfect crystal, and the semilocal search for the defect's structures."]}}